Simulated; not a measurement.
{"molecule": "Zn(nBu)", "what": "The cross section and rate for the ionisation of butylzinc by electrons, with its polarisability, in the gas", "formula": "C4H9Zn", "ligands": {"nBu": "butyl"}, "about": "Each species is calculated as one molecule in vacuum, in its lowest form found. Molecules are chosen to fill series, and some have never been made.", "series": ["The ions of ZnX, in the gas"], "method": {"structure": "The lowest form found of the neutral, a doublet, from starts that the learned potential OrbMol-v2 proposed. It was relaxed in ωB97X-D3(BJ), in PySCF.", "cross_section": "The binary-encounter-Bethe (BEB) model of Kim and Rudd (Phys. Rev. A 50, 3954), a formula with no fitted constant, on the binding and kinetic energies of Hartree–Fock orbitals from PySCF 2.15.1. Those are in def2-TZVP. The level with the largest share (98%) of the orbital that ωB97X-D3(BJ)'s ion lacks is moved to ωB97M-V's vertical ionisation energy, as is any that lies above that, and the others keep Hartree–Fock's energies, which are often too deep. The rates depend strongly on those levels, so they're rougher than the peak. It's the total over all the ions that a collision gives, but leaves out excitation followed by autoionisation. Orbitals of like energies are listed together. Atoms beyond Ne have that basis uncontracted, and SBKJC core potentials, after Huo and Kim (Chem. Phys. Lett. 319, 576). Ionisation from those cores is left out.", "on_G₀W₀'s_levels": "The same sum, on ωB97X-D3(BJ)'s orbitals in that basis, with their binding energies from PySCF's G₀W₀ (density-fitted, by analytic continuation), and with no level moved. Each estimates a band of the photoelectron spectrum, without spin–orbit coupling, though beyond about 20 eV a real band often breaks up into satellites. Levels that DFT puts deeper than 40 eV only keep DFT's energies, and are marked so. A level's make-up is Löwdin's, in the free atoms' orbitals. Each spin has levels of its own, which only roughly stand for the ion's multiplets.", "dipole_and_polarisability": "ωB97M-V without its VV10 term, in PySCF, with all electrons in x2c-TZVPPall and diffuse functions. The polarisability is the electronic part alone, from the dipole in small static fields."}, "checks_against_measurements": ["On 13 measured peak cross sections of main-group molecules (etchants, CO2 and halides of Si, Ga, Ge and Sn), BEB on Hartree–Fock's levels is off by a mean of 1.54 Å² (20.6%), and it misses the limits that were set beforehand (20% in values, 50% in their differences, and 85% of those with the right sign). Its mean signed error is -9.8%, and its largest is 3.71 Å². Its differences between related molecules are 38% off, and 10 of the 11 that are clearly not zero have the right sign. On those 13, BEB on G₀W₀'s levels is off by 22.7%, and misses the limits too. On 7 more (alcohols, oxides of nitrogen and C2H2), which are too few to judge, the two are off by 12.5% and 20.6%, or 16.1% and 19.5% with a rough value for SiMe4.", "The rates, and the cross sections away from the peak, aren't checked.", "On 240 measured photoelectron bands up to 20 eV, of 50 small closed-shell molecules with no metal (matched in order), G₀W₀ is off by a mean of 0.24 eV (1.6%) and at most 1.0 eV, which passes the limit of 3% that was set beforehand. On 58 measured first bands of closed shells, many with heavy atoms, G₀W₀ is off by a mean of 0.15 eV (1.3%) and at most 0.5 eV, which passes the limit of 3% that was set beforehand. Radicals' aren't checked.", "On 16 measured polarisabilities (of hydrides, halides, three metallocenes and OsO4), ωB97M-V is off by a mean of 0.31 Å³ (3.6%), which passes the limit of 6% that was set beforehand, as do its trends. It had no case like this one, so this counts as unchecked."], "vertical_ionisation_energy_eV": {"ωB97M-V": 6.92, "PBE0-D3(BJ)": 6.93, "r²SCAN-D4": 7.05, "B2GP-PLYP-D3(BJ)": 6.89, "CCSD(T)": 6.92}, "Hartree–Fock_orbitals_[binding_eV,kinetic_eV,electrons]": [[7.2, 19.2, 1, "moved to the ionisation energy"], [9.3, 24.6, 1], [11.0, 29.1, 1], [12.5, 33.1, 4], [12.9, 29.9, 2], [14.3, 29.9, 3], [14.5, 30.5, 1], [15.0, 27.9, 2], [16.8, 25.3, 4], [20.4, 123.9, 2], [21.1, 253.3, 2], [21.2, 299.7, 7], [21.3, 193.7, 1], [23.4, 41.8, 2], [26.2, 36.8, 2], [29.0, 34.5, 2], [105.7, 151.1, 6], [158.0, 79.2, 2], [305.1, 435.9, 8]], "BEB_cross_section_Å²": {"8 eV": 0.236, "10 eV": 0.721, "12 eV": 1.3, "15 eV": 2.71, "20 eV": 5.69, "30 eV": 9.95, "50 eV": 13.4, "70 eV": 14.1, "100 eV": 13.6, "200 eV": 11.0, "500 eV": 6.67, "1000 eV": 4.15}, "its_peak": {"eV": 72, "Å²": 14.1}, "BEB_rate_coefficient_for_Maxwellian_electrons_m³_per_s": {"kT = 2 eV": {"value": 8.6e-16, "with_the_methods'_highest_and_lowest_ionisation_energies": [8.1e-16, 8.8e-16]}, "kT = 3 eV": {"value": 4.6e-15, "with_the_methods'_highest_and_lowest_ionisation_energies": [4.5e-15, 4.7e-15]}, "kT = 5 eV": {"value": 2.3e-14, "with_the_methods'_highest_and_lowest_ionisation_energies": [2.3e-14, 2.3e-14]}, "kT = 10 eV": {"value": 1.1e-13, "with_the_methods'_highest_and_lowest_ionisation_energies": [1e-13, 1.1e-13]}}, "on_G₀W₀'s_levels": {"G₀W₀_levels_[binding_eV,kinetic_eV,electrons,make-up]": [[7.0, 25.3, 1, "50% Zn 4s, 30% C 2p"], [9.5, 26.5, 1, "48% C 2p, 39% Zn 4s"], [10.5, 30.5, 1, "46% C 2p, 38% Zn 4s"], [11.8, 34.1, 4, "65% C 2p, 33% H 1s"], [12.2, 32.5, 2, "60% C 2p, 36% H 1s"], [13.4, 34.6, 4, "67% C 2p, 29% H 1s"], [14.0, 32.6, 2, "66% C 2p, 29% H 1s"], [15.6, 64.6, 4, "58% C 2p, 23% H 1s"], [16.4, 282.9, 4, "92% Zn 3d"], [16.5, 257.5, 3, "84% Zn 3d"], [16.5, 302.2, 3, "100% Zn 3d"], [18.7, 38.3, 2, "35% H 1s, 30% C 2s"], [20.8, 36.4, 2, "42% C 2s, 31% H 1s"], [22.9, 37.1, 2, "56% C 2s, 27% H 1s"], [25.1, 35.2, 2, "65% C 2s, 24% H 1s"], [89.9, 150.5, 6, "100% Zn 3p", "DFT's"], [137.2, 78.8, 2, "100% Zn 3s", "DFT's"], [279.3, 435.5, 8, "99% C 1s", "DFT's"]], "BEB_cross_section_Å²": {"8 eV": 0.185, "10 eV": 0.582, "12 eV": 1.18, "15 eV": 2.92, "20 eV": 6.17, "30 eV": 10.8, "50 eV": 14.5, "70 eV": 15.3, "100 eV": 14.9, "200 eV": 12.1, "500 eV": 7.45, "1000 eV": 4.65}, "its_peak": {"eV": 74, "Å²": 15.3}, "BEB_rate_coefficient_for_Maxwellian_electrons_m³_per_s": {"kT = 2 eV": 7.9e-16, "kT = 3 eV": 4.6e-15, "kT = 5 eV": 2.4e-14, "kT = 10 eV": 1.1e-13}, "agreement": "Its first level, at 6.99 eV, is 1% above ωB97M-V's vertical ionisation energy. Its peak is 9% above that on Hartree–Fock's levels, and its rate at kT = 3 eV is 1% below theirs."}, "in_ωB97M-V": {"dipole_moment_D": 0.57, "mean_polarisability_Å³": 13.9}, "atoms_in_ωB97X-D3(BJ)_Å": "Zn 0.000 0.000 0.000; C 1.652 2.322 -2.625; C 2.068 2.360 -1.155; C 0.965 2.841 -0.205; C -0.318 2.008 -0.242; H 0.844 1.593 -2.802; H 1.287 3.308 -2.957; H 2.497 2.040 -3.274; H 2.950 3.014 -1.042; H 2.401 1.351 -0.843; H 0.731 3.896 -0.447; H 1.368 2.853 0.823; H -0.854 2.114 -1.201; H -1.018 2.310 0.556", "run_times": ["ωB97X-D3(BJ) relaxations of a neutral species, with its vibrations, and its single points in four functionals and with spin–orbit coupling, and its ions at that structure, its Hartree–Fock orbitals and its dipole in small fields, in PySCF (14 atoms): 809 s on 4 vCPUs (AMD EPYC).", "ωB97X-D3(BJ) single points of a neutral and its cation, with the neutral's Hartree–Fock orbitals and G0W0 levels, in PySCF (14 atoms): 88 s on 4 vCPUs (AMD EPYC)."]}